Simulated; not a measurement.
{"material": "amorphous SiO₂/largely crystalline HfO₂ with an oxide layer of 75% Y and 25% Gd", "family": "dipole layers between amorphous silica and largely crystalline hafnia", "design": {"dopant": "Y", "codopant": "Gd", "share": 25}, "added_cations_1e14_per_cm2": {"Gd": 1.81, "Y": 5.44}, "method": "Learned potentials made this structure. NEP89 quenched the two films, and PET-MAD relaxed them, and then, with every mass set to 25 u, melted the middle of the stack at 5000 K, held it at 3200 K for 4.5 ps, cooled it to 1400 K in 9 ps and then to 100 K, and relaxed it. r²SCAN in VASP at 420 eV (PAW, Γ point, dipole correction) then relaxed it for up to 12 steps, towards 0.12 eV/Å. Atoms tagged 0 stayed where the potentials put them, and those tagged 2 moved as one body. A threshold shift is the vacuum step of a blank, which is the same stack with a layer of HfO₂, less this stack's. The learned potential is poor for open 4f shells, so it melted Y in place of Gd, and only the DFT relaxation tells the two apart. There Gd is trivalent, with its 4f electrons held in the core, so their levels are left out of the gap. Our DFT code has no PAW file of Eu, Gd or Yb with 4f in the core, so VASP calculated these cells. The undoped ones are our DFT code's.", "check_against_measurements": "This method missed its check: for six elements, differences between mean shifts were 0.32 V off, where 0.25 was allowed and predicting no change gives 0.44. That supports a large change's direction, and not its size. The other quantities are unchecked. Measured with Gd alone, in other stacks: about −0.35 V from a cap of unknown dose, though +0.11 V without the gate's silicon overlayer (Caraveo-Frescas et al., Applied Physics Letters, 2012). Measured with Y alone, in other stacks: −0.14 V for 0.1 nm of its oxide, and −0.22 V for 0.7 nm (Zheng et al., IEEE Transactions on Electron Devices, 2022).", "limits": "There is no silicon channel, gate metal or fixed charge, and the layer was put at the interface by hand. The potentials have no explicit long-range electrostatics. PET-MAD's energies favour large dipoles more than r²SCAN's do, so it probably exaggerates differences between layers. The slab's free faces can set its gap. The melt's height is fixed by an assumed volume for each oxide, which the added thickness mostly repeats.", "note": "This is one small glass. Its step scatters from glass to glass by 0.6 to 1.2 V, depending on the layer, so only the mean of many is a prediction. A state's shares are of its weight inside VASP's PAW spheres, and another division would give other shares.", "zero_of_the_shifts": "The blank only adds HfO₂ to HfO₂, which should shift nothing, yet its vacuum step lies 0.26 ± 0.05 V from that of the stack with no layer, for an unknown cause. So the zero of these shifts is unsure by about that much, and those from the blank were mostly more negative than the measured ones.", "threshold_shift_of_all_cells_V": {"mean": -0.417, "standard_error": 0.066, "cells": 128, "mean_from_the_stack_with_no_layer": -0.152}, "r2SCAN": {"vacuum_step_hafnia_less_silica_eV": -1.803, "slab_gap_eV": 3.947, "highest_filled_state_shares": {"O": 0.91, "Si": 0.0, "Hf": 0.08, "Gd": 0.0, "Y": 0.01}, "lowest_empty_state_shares": {"O": 0.2, "Si": 0.0, "Hf": 0.61, "Gd": 0.06, "Y": 0.13}, "threshold_shift_V": 0.18, "largest_force_left_eV_per_angstrom": 0.14, "dopants": {"Gd": {"effective_coordination_number": 6.02, "oxygen_bond_angstrom": 2.371, "share_of_its_oxygens_on_Si": 0.31, "share_of_its_oxygens_on_Hf": 0.77}, "Y": {"effective_coordination_number": 4.84, "oxygen_bond_angstrom": 2.218, "share_of_its_oxygens_on_Si": 0.35, "share_of_its_oxygens_on_Hf": 0.69}}, "Si_O_Si_bridges": 42, "oxygens_on_one_Si": 12, "O_O_bonds": 0}, "structure_from_the_learned_potentials": {"cell_angstrom": [10.5, 10.5, 29.0], "elements": "O Si O Si O O O Si Si Si Si O O O O O O O Si O O O O O O O O Si Si O O O Si Si Si Si O O O O O Si O Si Si O O Si O O O Si Si Si O O Si O O O O O O O O O O Si Si O O Si O O O O Hf O Hf O Hf O O O O O O O Hf O O O O Hf O Hf Hf Hf Hf Hf O O O O O O O O Hf Hf O O O O O O O O Hf Hf O O Hf O Hf O O Hf O Hf O Hf O O Hf O Hf O Hf Hf O Hf O O Gd Y O Y O O O O Y O O O O Y O Gd O O Y Y", "tags": "11100011011101111000110011011101001011001111000111100000000100000100000112211211111112122112122122112222121111211122211212222222211211212212112211111111111111111111", "positions_angstrom": [[5.476, 3.64, 11.377], [3.298, 3.266, 13.942], [6.2, 2.841, 9.162], [8.991, 2.382, 6.328], [5.299, 9.043, 7.227], [9.316, 6.219, 5.242], [7.984, 5.95, 16.0], [9.073, 3.974, 13.584], [4.609, 7.704, 7.81], [2.451, 5.205, 11.47], [4.571, 2.237, 11.51], [1.719, 0.194, 10.276], [9.418, 9.768, 7.59], [9.322, 4.469, 12.058], [7.114, 5.274, 9.758], [3.643, 6.295, 11.502], [4.561, 5.03, 9.311], [3.86, 3.095, 8.115], [1.38, 1.75, 6.687], [6.755, 5.609, 5.235], [2.82, 4.182, 12.678], [4.528, 7.776, 9.429], [10.026, 8.776, 5.241], [5.055, 3.831, 5.976], [4.596, 8.7, 11.994], [4.073, 2.038, 13.09], [8.08, 2.36, 7.682], [3.816, 7.821, 10.905], [9.912, 5.902, 11.505], [9.458, 7.112, 12.429], [10.437, 7.407, 7.44], [5.634, 1.047, 11.474], [5.292, 5.45, 5.908], [2.692, 6.386, 6.259], [2.728, 1.019, 9.382], [8.342, 5.941, 8.868], [2.258, 8.248, 10.73], [9.627, 5.796, 9.885], [0.071, 2.704, 6.6], [8.96, 0.892, 5.624], [2.202, 4.522, 9.984], [9.6, 5.806, 15.893], [1.04, 5.899, 11.841], [1.046, 9.333, 10.767], [9.948, 10.167, 6.091], [8.339, 5.241, 7.427], [8.464, 3.611, 5.409], [7.341, 1.684, 8.916], [8.279, 1.506, 10.182], [0.505, 9.611, 12.23], [2.136, 2.732, 14.886], [4.161, 2.634, 6.593], [5.199, 0.071, 7.742], [8.218, 5.172, 5.808], [0.951, 0.298, 6.089], [2.693, 2.35, 5.922], [10.4, 7.28, 5.809], [2.547, 5.174, 7.352], [3.906, 0.121, 8.72], [10.393, 8.756, 9.777], [8.208, 7.57, 8.709], [5.4, 6.366, 7.275], [3.919, 6.022, 5.225], [6.625, 0.3, 8.45], [1.715, 1.569, 8.25], [3.378, 2.088, 10.452], [4.995, 1.237, 6.616], [9.597, 8.398, 8.439], [3.162, 4.442, 8.68], [3.12, 7.67, 7.153], [1.366, 6.71, 5.407], [5.862, 4.261, 9.849], [2.416, 5.777, 16.598], [1.647, 9.57, 23.771], [1.648, 6.072, 23.775], [4.359, 3.908, 15.031], [3.654, 7.088, 15.896], [1.645, 2.569, 23.771], [1.289, 0.853, 19.13], [10.397, 6.331, 19.876], [3.242, 4.392, 19.771], [5.135, 5.93, 20.182], [7.953, 9.318, 20.126], [5.536, 2.828, 20.19], [1.713, 1.019, 17.125], [4.052, 4.322, 21.762], [5.585, 6.62, 15.724], [9.302, 4.328, 21.76], [2.798, 7.821, 23.347], [10.268, 2.255, 19.886], [5.241, 9.447, 20.182], [9.305, 7.82, 21.762], [2.925, 10.105, 18.907], [2.794, 0.82, 23.344], [6.573, 0.823, 21.958], [10.09, 9.092, 16.89], [0.212, 9.57, 22.242], [5.463, 6.072, 22.246], [3.098, 10.038, 16.803], [8.483, 7.454, 19.823], [9.299, 0.826, 21.759], [1.327, 4.322, 21.957], [9.338, 9.574, 23.71], [9.336, 2.574, 23.711], [7.494, 3.921, 17.876], [9.34, 6.072, 23.717], [7.132, 1.977, 15.781], [8.914, 7.748, 17.872], [4.504, 7.772, 19.493], [6.292, 4.433, 19.308], [6.577, 4.323, 21.956], [1.307, 8.42, 17.555], [7.852, 5.567, 19.931], [4.061, 8.211, 17.484], [4.048, 0.821, 21.761], [6.899, 6.071, 23.774], [4.089, 9.573, 23.719], [4.477, 4.287, 18.186], [1.248, 6.441, 18.216], [8.044, 0.822, 23.343], [0.152, 9.938, 20.105], [4.089, 6.069, 23.715], [8.048, 7.821, 23.346], [1.332, 7.821, 21.955], [2.795, 4.319, 23.345], [6.896, 2.574, 23.772], [6.579, 7.82, 21.957], [5.459, 2.573, 22.245], [6.898, 9.57, 23.772], [8.728, 0.486, 19.666], [2.643, 8.572, 15.109], [5.46, 9.571, 22.246], [7.575, 9.503, 16.255], [6.408, 7.458, 18.583], [0.209, 2.572, 22.242], [9.721, 0.32, 17.891], [8.046, 4.322, 23.345], [1.323, 0.821, 21.955], [7.051, 7.606, 16.75], [0.211, 6.073, 22.246], [2.748, 2.332, 19.572], [6.27, 0.583, 16.753], [4.054, 7.827, 21.764], [4.086, 2.571, 23.714], [2.807, 3.167, 16.866], [7.568, 2.066, 12.034], [7.47, 4.009, 13.827], [9.594, 4.274, 19.202], [1.543, 4.371, 18.705], [7.343, 0.336, 13.385], [9.392, 2.385, 13.493], [10.19, 7.264, 15.58], [4.639, 0.936, 19.537], [10.318, 9.778, 15.063], [4.857, 10.085, 15.531], [9.938, 4.754, 14.705], [2.79, 6.492, 19.492], [5.253, 10.252, 13.272], [10.191, 5.274, 17.292], [6.489, 4.2, 15.733], [4.384, 1.261, 17.309], [6.911, 0.854, 18.637], [0.498, 8.121, 13.661], [8.842, 0.8, 14.791]]}, "structure_after_r2SCAN": {"cell_angstrom": [10.5, 10.5, 29.0], "elements": "O Si O Si O O O Si Si Si Si O O O O O O O Si O O O O O O O O Si Si O O O Si Si Si Si O O O O O Si O Si Si O O Si O O O Si Si Si O O Si O O O O O O O O O O Si Si O O Si O O O O Hf O Hf O Hf O O O O O O O Hf O O O O Hf O Hf Hf Hf Hf Hf O O O O O O O O Hf Hf O O O O O O O O Hf Hf O O Hf O Hf O O Hf O Hf O Hf O O Hf O Hf O Hf Hf O Hf O O Gd Y O Y O O O O Y O O O O Y O Gd O O Y Y", "tags": "11100011011101111000110011011101001011001111000111100000000100000100000112211211111112122112122122112222121111211122211212222222211211212212112211111111111111111111", "positions_angstrom": [[5.338, 3.653, 11.393], [2.998, 3.111, 13.868], [6.288, 2.795, 9.315], [8.991, 2.382, 6.328], [5.299, 9.043, 7.227], [9.316, 6.219, 5.242], [7.646, 5.548, 15.77], [9.015, 3.568, 13.462], [4.609, 7.704, 7.81], [2.322, 5.153, 11.441], [4.529, 2.216, 11.527], [1.707, 0.098, 10.275], [9.418, 9.768, 7.59], [9.4, 4.167, 12.003], [7.096, 5.28, 9.762], [3.532, 6.221, 11.502], [4.563, 5.004, 9.314], [3.86, 3.095, 8.115], [1.38, 1.75, 6.687], [6.755, 5.609, 5.235], [2.556, 4.091, 12.649], [4.636, 7.694, 9.428], [10.026, 8.776, 5.241], [5.055, 3.831, 5.976], [4.415, 8.63, 11.933], [3.99, 2.026, 13.092], [8.08, 2.36, 7.682], [3.765, 7.703, 10.806], [9.8, 5.685, 11.494], [9.188, 6.8, 12.445], [10.437, 7.407, 7.44], [5.559, 0.983, 11.525], [5.292, 5.45, 5.908], [2.692, 6.386, 6.259], [2.696, 0.974, 9.394], [8.342, 5.941, 8.868], [2.269, 8.09, 10.316], [9.604, 5.692, 9.872], [0.071, 2.704, 6.6], [8.96, 0.892, 5.624], [2.151, 4.489, 9.948], [9.261, 5.376, 15.812], [0.923, 5.886, 11.82], [1.118, 9.166, 10.698], [9.948, 10.167, 6.091], [8.339, 5.241, 7.427], [8.464, 3.611, 5.409], [7.393, 1.646, 8.909], [8.395, 1.329, 10.092], [0.789, 9.208, 12.248], [1.869, 2.375, 14.708], [4.161, 2.634, 6.593], [5.199, 0.071, 7.742], [8.218, 5.172, 5.808], [0.951, 0.298, 6.089], [2.693, 2.35, 5.922], [10.4, 7.28, 5.809], [2.547, 5.174, 7.352], [3.906, 0.121, 8.72], [10.326, 8.734, 9.815], [8.208, 7.57, 8.709], [5.4, 6.366, 7.275], [3.919, 6.022, 5.225], [6.625, 0.3, 8.45], [1.715, 1.569, 8.25], [3.34, 2.043, 10.462], [4.995, 1.237, 6.616], [9.597, 8.398, 8.439], [3.162, 4.442, 8.68], [3.12, 7.67, 7.153], [1.366, 6.71, 5.407], [5.858, 4.245, 9.903], [1.923, 5.269, 16.586], [1.183, 9.005, 23.653], [1.184, 5.507, 23.658], [3.896, 3.874, 15.023], [3.26, 6.434, 15.809], [1.182, 2.005, 23.654], [0.868, 0.271, 18.968], [9.926, 5.785, 19.824], [2.727, 3.839, 19.705], [4.702, 5.383, 20.076], [7.539, 8.775, 19.994], [5.101, 2.29, 20.07], [1.352, 0.464, 16.959], [3.588, 3.758, 21.644], [5.224, 6.148, 15.69], [8.838, 3.763, 21.643], [2.334, 7.256, 23.229], [9.85, 1.698, 19.814], [4.788, 8.886, 20.068], [8.842, 7.255, 21.644], [2.508, 9.568, 18.767], [2.33, 0.256, 23.226], [6.109, 0.258, 21.841], [9.643, 8.574, 16.818], [-0.252, 9.005, 22.124], [4.999, 5.507, 22.128], [2.746, 9.484, 16.676], [7.991, 6.887, 19.723], [8.835, 0.262, 21.641], [0.863, 3.758, 21.839], [8.874, 9.009, 23.592], [8.872, 2.01, 23.594], [6.876, 3.472, 17.582], [8.876, 5.507, 23.6], [6.682, 1.464, 15.565], [8.486, 7.206, 17.8], [4.061, 7.208, 19.381], [5.79, 3.896, 19.123], [6.113, 3.759, 21.838], [0.802, 7.92, 17.591], [7.393, 4.97, 19.755], [3.61, 7.616, 17.388], [3.584, 0.257, 21.644], [6.435, 5.507, 23.657], [3.625, 9.008, 23.602], [3.933, 3.781, 18.126], [0.791, 5.95, 18.17], [7.58, 0.258, 23.226], [-0.275, 9.397, 20.002], [3.625, 5.505, 23.597], [7.584, 7.256, 23.228], [0.868, 7.257, 21.838], [2.331, 3.755, 23.228], [6.432, 2.009, 23.655], [6.115, 7.256, 21.84], [4.995, 2.008, 22.128], [6.434, 9.006, 23.654], [8.331, -0.061, 19.572], [2.277, 7.98, 15.101], [4.996, 9.006, 22.129], [7.214, 9.008, 16.218], [5.984, 6.925, 18.495], [-0.255, 2.008, 22.125], [9.371, -0.158, 17.798], [7.582, 3.758, 23.227], [0.859, 0.256, 21.837], [6.671, 7.114, 16.67], [-0.253, 5.508, 22.128], [2.289, 1.774, 19.42], [5.899, 0.102, 16.652], [3.59, 7.263, 21.647], [3.622, 2.007, 23.596], [2.359, 2.673, 16.794], [7.612, 1.618, 11.957], [7.393, 3.519, 13.604], [9.194, 3.737, 19.144], [1.032, 3.846, 18.667], [7.314, -0.1, 13.276], [9.358, 1.975, 13.435], [9.895, 6.823, 15.551], [4.218, 0.391, 19.422], [9.944, 9.352, 15.032], [4.533, 9.589, 15.412], [9.745, 4.332, 14.676], [2.337, 5.943, 19.424], [5.164, 10.046, 13.239], [9.717, 4.797, 17.245], [6.166, 3.798, 15.446], [4.012, 0.709, 17.209], [6.556, 0.373, 18.529], [0.23, 7.794, 13.648], [8.624, 0.491, 14.815]]}, "run_times": ["melt and quench of 2 cells with the learned potential PET-MAD, 64 runs (164 atoms): 2,762 to 4,802 s each on 4 vCPUs (AMD EPYC, Intel Xeon).", "r²SCAN relaxation in VASP, 128 runs (164 atoms): 996 to 7,577 s each on 16 vCPUs (AMD EPYC, Intel Xeon).", "HSE06 single point in VASP, 4 runs (164 atoms): 1,537 to 2,194 s each on 16 vCPUs (AMD EPYC, Intel Xeon)."]}